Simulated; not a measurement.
{"defect": "N in place of O", "place": "1.1 Å from the electrode's outer plane at interface 1", "stack": "monoclinic HfO₂(001) between TiN(111) electrodes", "series": ["N in place of O, in a stack of monoclinic HfO₂(001) between TiN(111) electrodes, by its depth", "Impurities in place of O at interface 1, in a stack of monoclinic HfO₂(001) between TiN(111) electrodes, by the element", "N in place of O at the interface, for monoclinic HfO₂ between electrodes, by the electrode"], "model": "The clean cell has 356 atoms and an area of 159 Å², with sides of 15.3 and 10.4 Å. It repeats the electrode and the oxide with no vacuum, so it's a shorted capacitor with two interfaces, whose outer planes of metal are 18.3 Å apart. The electrode is 7 atomic planes of rock-salt TiN(111), ending in Ti. It's strained by +2.5% and 0.0% in the plane, to fit the oxide, which has r²SCAN's lattice. The oxide has its exact formula, with no further oxygen for the electrode. From interface 1 to 2, its planes of 12 cations have 12, 24, 24, 24, 24, 24 and 12 O atoms before, between and after them. The learned potential PET-MAD annealed its faces from 2200 K, with springs that kept the electrode whole and the layers from mixing. r²SCAN took the lowest of 3 such stacks, tried 28 local disturbances on it (none of the last round lowered it by over 0.06 eV), and relaxed its atoms and period. It is one model, and a real interface has many structures.", "method": "Plane-wave PAW DFT, with waves that fade out about a cutoff of 510 eV and end at 561, a shifted 2×2×1 k-mesh and 0.2 eV of Gaussian smearing, extrapolated to none. The meta-GGA r²SCAN relaxed all the atoms. The screened hybrid HSE06, the meta-GGA LAK and the GGA PBEsol are single points on its structures. Each functional's last run had a search for lower electronic states, and a free spin unless a note says otherwise. A hybrid gives the oxide the widest gap of these, and is the least suited to the metal. The learned potential PET-MAD relaxed 29 starts at this site. r²SCAN relaxed 3 of the resulting forms. Before r²SCAN's lowest form was chosen, another learned potential relaxed 64 distortions of the best so far, and r²SCAN relaxed 3 of the new forms that it gave. The lattice is the clean stack's. Every formation energy includes r²SCAN's step to a 4×4×1 mesh, which is +0.01 eV. The oxide's band edges are its bulk's in the same functional, lined up by the potential at its inner atoms. The cell is neutral, so any charge on the defect comes from the electrodes, whose Fermi level sets it. Every value is for this cell's 6.3 × 10¹³ defects per cm², with no correction to a lone defect. Inside the oxide that density favours smaller charges, lowers a positive defect's levels and raises a negative one's. No value has vibrations or temperature.", "known_errors": "Against 10 measured barriers for electrons, in stacks with stoichiometric interfaces, HSE06 was 1.34 eV off on average (42% of their size), mostly too low. That failed our check, as it did no better between like cases than predicting no change. Against 8 measured barriers for electrons, in stacks with oxidised interfaces, HSE06 was 0.80 eV off on average (25% of their size), mostly too low. That failed our check, as it did no better between like cases than predicting no change. A defect's shift of the barrier had the measured sign in 9 of 9 cases in HSE06, as a median over sites, though 7 of those medians were under 0.1 eV. No formation energy or size of a shift was checked. Where this model's barriers differ from a real gate's, a defect inside the oxide can take another charge there, and its energy differs by about its charge times that. In r²SCAN, doubling the cell's area (at one k-point) lowered the formation energies of charged defects inside the oxide by 0.07 to 0.21 eV in HfO₂ (four cases, averaging 3.5% of their mean size) and by 0.4 to 0.5 eV in SiO₂ (three, 23%). It moved two in amorphous Al₂O₃ by −0.1 and +0.7 eV, the second of which had rebuilt the small cell's glass, and two at an interface by up to 0.06 eV. A harder search, from other random starts, agreed within 0.02 eV in 22 of 23 sampled cases, and lowered one O vacancy in a glass by 1.4 eV (23%). Both used only PET-MAD. Further starts from another learned potential lowered 5 of 50 cases by over 0.1 eV, by a median of 0.4 eV (19%) and up to 4.8, and the method says whether this case had those. No search annealed, so a lower form can still be missed, above all in a glass.", "notes": ["In PBEsol the oxide's inner atoms hold a little charge at the Fermi level, in the tails of the electrode's states or in states of their own.", "In HSE06 the spins of far atoms differ from the clean stack's, which adds noise to that energy."], "conventions": "A formation energy exchanges atoms with N₂ molecules and O₂ molecules. Edges and peaks count from the Fermi level, and the near atoms' places from the defect, with z rising through the oxide from interface 1 to 2. The barrier runs from the Fermi level to the oxide's conduction edge. The bands' shift fades towards a far electrode because the two are shorted. The barrier's shift follows that of the bands back to the nearer interface, and a positive one raises the electrode's effective work function. A peak is one in the density of Kohn–Sham states on the oxide's atoms near the defect, between −5 and +2.8 eV, and isn't a charge transition level. An orbital of both spins that lay wholly on those atoms would count as two states.", "the_site_in_the_clean_stack_in_r²SCAN": [{"atom": "O150", "bonds_angstrom": ["Hf 1.99", "Hf 2.00", "Ti 2.04"], "bader_charge": -1.35}], "electron_barrier_of_the_clean_interface_eV": {"HSE06": 0.73, "LAK": 0.58, "r²SCAN": 0.5, "PBEsol": 0.34}, "agreement_of_the_functionals": {"formation_energy": "the same sign in all, with a spread of 0.23 eV, or 8% of its mean size", "shift_of_the_barrier": "within 0.02 eV of zero in all, with a spread of 0.00 eV"}, "relaxed_structure": {"r²SCAN": {"bonds_angstrom": {"N357": {"Ti138": 1.93, "Hf162": 1.99, "Ti139": 2.07, "Ti134": 2.12}}, "largest_move_of_a_host_atom_angstrom": {"within 5 Å": 0.41, "beyond": 0.1}, "near_atoms_angstrom": {"N357": [0.0, 0.0, 0.0], "Ti138": [1.24, -0.85, -1.22], "Hf162": [-0.87, 0.62, 1.69], "Ti139": [-0.16, 1.7, -1.18], "Ti134": [-1.71, -0.76, -0.98], "N118": [1.32, 0.89, -2.31], "O172": [0.84, -0.18, 2.7], "N117": [-0.26, -1.69, -2.3], "O142": [1.28, -2.58, 0.1], "N114": [-1.77, 0.89, -2.23], "Hf154": [2.06, -1.46, 1.6], "O141": [1.29, 2.71, 0.07], "O148": [3.0, -0.09, 0.3], "Ti96": [-0.25, 0.02, -3.48], "Ti123": [2.84, 1.68, -1.15], "Ti137": [-0.15, -3.42, -1.22], "O167": [-2.19, 2.03, 2.22]}}}, "other_minima_without_the_electronic_search": {"r²SCAN": [{"eV_higher": 0.08, "bonded_to": "three Ti and one Hf", "spin_in_the_oxide_muB": 0.1}, {"eV_higher": 0.25, "bonded_to": "three Ti and two Hf"}, {"eV_higher": 0.41, "bonded_to": "three Ti and two Hf"}, {"eV_higher": 0.58, "bonded_to": "three Ti and two Hf", "spin_in_the_oxide_muB": 0.1}]}, "electrons": {"HSE06": {"oxide_edges_nearest_the_defect_in_the_clean_stack_eV": {"valence": -4.95, "conduction": 0.73}, "those_edges_as_the_layer_of_defects_shifts_them_eV": {"valence": -4.96, "conduction": 0.72}, "peaks_that_it_adds_in_that_gap": [{"eV": -4.71, "state": "filled", "states_on_the_near_atoms": 2.3, "mostly_on": ["N357"]}], "bader_electrons_gained_by_the_electrode": -0.96, "bader_charges": {"N357": -1.81, "Ti138": 1.82, "Hf162": 2.04, "Ti139": 1.62, "Ti134": 1.32}, "their_changes_from_the_clean_stack": {"Ti138": 0.3, "Hf162": -0.2, "Ti139": 0.5, "Ti134": -0.13}, "spin_on_the_near_atoms_muB": 0.3, "shift_of_the_oxide's_bands_eV_by_distance_from_that_interface": {"4 Å": -0.01, "7 Å": -0.01, "9 Å": 0.0, "12 Å": 0.01, "14 Å": 0.01}}, "LAK": {"oxide_edges_nearest_the_defect_in_the_clean_stack_eV": {"valence": -4.22, "conduction": 0.58}, "those_edges_as_the_layer_of_defects_shifts_them_eV": {"valence": -4.23, "conduction": 0.57}, "peaks_that_it_adds_in_that_gap": "none found", "bader_electrons_gained_by_the_electrode": -1.03, "bader_charges": {"N357": -1.83, "Ti138": 1.84, "Hf162": 2.03, "Ti139": 1.65, "Ti134": 1.37}, "their_changes_from_the_clean_stack": {"Ti138": 0.28, "Hf162": -0.17, "Ti139": 0.53, "Ti134": -0.12}, "spin_on_the_near_atoms_muB": 0.03, "shift_of_the_oxide's_bands_eV_by_distance_from_that_interface": {"4 Å": -0.01, "7 Å": -0.01, "9 Å": 0.0, "12 Å": 0.0, "14 Å": 0.01}}, "r²SCAN": {"oxide_edges_nearest_the_defect_in_the_clean_stack_eV": {"valence": -4.09, "conduction": 0.5}, "those_edges_as_the_layer_of_defects_shifts_them_eV": {"valence": -4.1, "conduction": 0.48}, "peaks_that_it_adds_in_that_gap": "none found", "bader_electrons_gained_by_the_electrode": -0.91, "bader_charges": {"N357": -1.77, "Ti138": 1.78, "Hf162": 2.0, "Ti139": 1.59, "Ti134": 1.29}, "their_changes_from_the_clean_stack": {"Ti138": 0.28, "Hf162": -0.16, "Ti139": 0.46, "Ti134": -0.12}, "spin_on_the_near_atoms_muB": 0.02, "shift_of_the_oxide's_bands_eV_by_distance_from_that_interface": {"4 Å": -0.01, "7 Å": -0.01, "9 Å": 0.0, "12 Å": 0.0, "14 Å": 0.01}}, "PBEsol": {"oxide_edges_nearest_the_defect_in_the_clean_stack_eV": {"valence": -3.63, "conduction": 0.34}, "those_edges_as_the_layer_of_defects_shifts_them_eV": {"valence": -3.64, "conduction": 0.33}, "peaks_that_it_adds_in_that_gap": "none found", "bader_electrons_gained_by_the_electrode": -0.81, "bader_charges": {"N357": -1.68, "Ti138": 1.68, "Hf162": 1.92, "Ti139": 1.51, "Ti134": 1.2}, "their_changes_from_the_clean_stack": {"Ti138": 0.26, "Hf162": -0.17, "Ti139": 0.41, "Ti134": -0.11}, "spin_on_the_near_atoms_muB": 0.0, "shift_of_the_oxide's_bands_eV_by_distance_from_that_interface": {"4 Å": -0.01, "7 Å": -0.01, "9 Å": 0.0, "12 Å": 0.0, "14 Å": 0.01}}}, "run_times": ["search of the defect's forms with the learned potential PET-MAD (356 atoms): 435 s on 16 vCPUs (AMD EPYC).", "relaxation with r²SCAN, 7 runs (356 atoms): 173 to 2,686 s each on 32 vCPUs (AMD EPYC).", "single point with r²SCAN, 2 runs (356 atoms): 2,931 to 3,044 s each on 32 vCPUs (AMD EPYC).", "relaxations with a learned potential, and not DFT (356 atoms): 14 s on one shared H100.", "single point with r²SCAN, 2 runs (356 atoms): 109 to 140 s each on one H200.", "single point with HSE06, 2 runs (356 atoms): 1,719 to 3,213 s each on one H200.", "single point with LAK, 2 runs (356 atoms): 3,915 to 5,339 s each on 32 vCPUs (AMD EPYC).", "single point with PBEsol, 2 runs (356 atoms): 675 to 946 s each on 32 vCPUs (AMD EPYC, Intel Xeon)."]}